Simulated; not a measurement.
{"formula": "RbHSeO4", "space_group": "P1", "property": "spin–orbit splittings at the band edges", "method": {"name": "r²SCAN with spin–orbit coupling", "program": "dft", "known_error": "In our tests on 11 semiconductors with no atom heavier than tellurium, r²SCAN's split-off energies were typically 5% under the measured ones (in Carrier and Wei, arXiv:cond-mat/0403409), while its gaps are usually too narrow, and its spin splittings have had only one test against measurement (Sakano et al., arXiv:1205.3005)."}, "notes": ["The bands, and so the gap, were made self-consistent with spin–orbit coupling, with no atom moved.", "The remaining notes are on the crystal's structure and ground state.", "The gap in r²SCAN is typically 20 to 30% too narrow, by our tests."], "structure": {"cell": {"a": 4.617, "b": 7.559, "c": 10.604, "alpha": 69.17, "beta": 78, "gamma": 89.4}, "sites": [["Rb", "1a", 0, 0, 0], ["Rb", "1a", 0.1477, 0.3322, 0.3402], ["Rb", "1a", 0.5763, 0.761, 0.6707], ["H", "1a", 0.1231, 0.3748, 0.6787], ["H", "1a", 0.4371, 0.3845, 0.9862], ["H", "1a", 0.7098, 0.7003, 0.356], ["Se", "1a", 0.2726, 0.8432, 0.3348], ["Se", "1a", 0.5848, 0.2514, 0.6674], ["Se", "1a", 0.8719, 0.507, 0.0056], ["O", "1a", 0.038, 0.6936, 0.8786], ["O", "1a", 0.0446, 0.7368, 0.2797], ["O", "1a", 0.1022, 0.3446, 0.0611], ["O", "1a", 0.1042, 0.9061, 0.461], ["O", "1a", 0.288, 0.3599, 0.7325], ["O", "1a", 0.4807, 0.0121, 0.2083], ["O", "1a", 0.4957, 0.6669, 0.4095], ["O", "1a", 0.5061, 0.1931, 0.5445], ["O", "1a", 0.6279, 0.069, 0.7991], ["O", "1a", 0.6509, 0.4052, 0.9317], ["O", "1a", 0.6622, 0.5526, 0.1316], ["O", "1a", 0.8641, 0.4133, 0.6079]], "relaxed_in": "r²SCAN", "starting_structure": "a measured one from the Crystallography Open Database"}, "values": {"r²SCAN_gap_without_the_coupling_eV": 4.66, "r²SCAN_gap_with_the_coupling_eV": 4.66, "valence_top_at": "Γ", "conduction_bottom_at": "Γ", "valence_spin_splitting_meV": 0, "valence_spin_splitting_coefficient_α_eV_Å": "under 0.05", "conduction_spin_splitting_meV": 0, "conduction_spin_splitting_coefficient_α_eV_Å": "under 0.05"}, "ground_state": {"method": "r²SCAN", "program": "dft", "energy_above_hull_meV_per_atom": 0, "magnetic_order": "none"}, "notes_on_the_results": {"notes": ["Without the coupling, neither edge is a threefold level that lies clear of the other bands, so no split-off energy is given.", "Spins at the valence edge: the band's two branches lie within 1 meV of each other. Near Γ they have no splitting that is linear in k, or one with a coefficient under 0.05 eV Å. The fit gives about 0.010, which is too small to be resolved here.", "Spins at the conduction edge: the band's two branches lie within 1 meV of each other. Near Γ they have no splitting that is linear in k, or one with a coefficient under 0.05 eV Å."]}, "run_times": {"this_property": ["r²SCAN+SOC single point with band energies (21 atoms, 30 k-points, with a search for the band edges over many further k-points): 86 s on 16 vCPUs (AMD EPYC)."]}}